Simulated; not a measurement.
{"formula": "LaCu7O12", "space_group": "Im-3", "property": "Bader charges", "method": {"name": "r²SCAN, with Bader's analysis of the density", "program": "our DFT code", "known_error": "In our tests on over 100 crystals, our DFT code's and VASP's mean charges of an element differed by 0.01 e in the median, and by about 0.3 e at most, in perchlorates, where our DFT code's match a calculation with all the electrons."}, "notes": ["Sites are numbered by element in the order of the structure's list, and are given only where an element's atoms differ by 0.05 e or more.", "A Bader charge is not an oxidation state: in a salt it's usually smaller, and in an alloy it also counts how the atoms share the space.", "Our own script averages the atoms' charges, and gives any maximum of the density on a bond between two like atoms of a non-metal or metalloid to those atoms.", "The remaining notes are on the crystal's structure and ground state.", "r²SCAN can choose the wrong magnetic order, or give one to a crystal that really has none."], "caution": "The crystal's structure or ground state is in some doubt; see the notes after the results.", "structure": {"cell": {"a": 7.291}, "sites": [["La", "2a", 0, 0, 0], ["Cu", "6b", 0, 0.5, 0.5], ["Cu", "8c", 0.25, 0.25, 0.25], ["O", "24g", 0, 0.1723, 0.3132]], "relaxed_in": "r²SCAN", "starting_structure": "a calculated one from the Alexandria database"}, "values": {"mean_charges_e": {"La": 2.17, "Cu": 1.4, "O": -1.0}, "charges_of_unlike_sites_e": {"Cu1": 1.35, "Cu2": 1.44}, "mean_basin_volumes_Å3": {"La": 15.5, "Cu": 7.9, "O": 10.2}}, "ground_state": {"method": "r²SCAN", "program": "our DFT code", "energy_above_hull_meV_per_atom": 4, "magnetic_order": "antiferromagnetic"}, "notes_on_the_results": {"notes": ["The remaining notes are on the crystal's structure and ground state.", "Without a U, the gap in r²SCAN of a compound with moments on an open d shell can be several times too narrow."]}, "run_times": {"this_property": ["Our DFT code, r²SCAN single point with Bader charges (40 atoms, 5×5×5 k-mesh, spin-polarised): 18 s on 16 vCPUs (AMD EPYC)."]}}